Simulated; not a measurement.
{"formula": "BiScO3", "space_group": "R3c", "property": "point defect", "of": {"defect": "Cl on O's site"}, "method": {"name": "r²SCAN supercell at one k-point, searched from several starting structures in PBEsol, corrected for its size, and set against HSE06's band edges", "program": "VASP 6.6.1, with our DFT code for the band edges and the permittivity, and pydefect 0.10.1 for the correction"}, "notes": ["Charges from +1 to −1 were calculated, in a supercell of 60 atoms whose images lie 10.0 Å apart. There, at one mean-value k-point, away from Γ, VASP relaxed eleven defect structures with PBEsol, and then, with r²SCAN, the best at each charge that the defect held. A relaxation stops, often at its first step in the second functional, once it is predicted to gain under 4 meV more in the first or 8 meV in the second, and that gain is counted. One that runs out of steps may have up to 50 meV left. The size correction (after Kumagai and Oba) uses a static permittivity of 26 to 40 by axis.", "Only the nearest neighbours are listed, so longer bonds may be left out. In such a compound of Bi, HSE06's gap may be too wide as well as too narrow, and the levels' depths err with it. The edges' error also passes into the formation energies of charged states, and of those with a shallow or localised carrier.", "The remaining notes are on the crystal's structure and ground state.", "With spin–orbit coupling a gap in r²SCAN is usually too narrow, so it needn't be nearer the real one than the gap without."], "caution": "Some of these results are doubtful; see the notes after them.", "values": {"host_band_gap_eV": 4.29, "stable_charges": [1, -1], "further_charges_may_be_stable": true, "transition_levels": [{"charges": "+1/-1", "above_valence_band_eV": 3.45, "below_conduction_band_eV": 0.84}], "formation_energy_with_fermi_level_at_valence_band_top_eV": {"+1": 0.23, "0": 3.75, "-1": 7.13}, "formation_energy_with_fermi_level_in_mid_gap_eV": 2.38, "growth_for_these_energies": {"favours_the_defect": "most", "chemical_potentials_from_elements_at_0_K_eV": {"Cl": -2.27, "O": -2.14}, "in_equilibrium_with": ["the phases into which the crystal would decompose, in its place", "elemental Bi", "solid Bi₂O₃ from the Materials Project", "solid Bi₂₄O₃₁Cl₁₀ from the Materials Project"]}, "capture_of_a_carrier": {"charge_before": -1, "captures": "hole", "zero_phonon_line_eV": 3.38, "relaxation_energy_eV": 0.79, "mean_phonon_energy_meV": 43, "huang_rhys_factor": 18.4, "classical_barrier_to_nonradiative_capture_eV": 2.12, "emission_peak_if_radiative_eV": 2.59, "emission_width_at_300_K_eV": 0.53}}, "structure": {"cell": {"a": 5.756, "c": 14.423}, "sites": [["Bi", "6a", 0, 0, 0], ["Sc", "6a", 0, 0, 0.2148], ["O", "18b", 0.1013, 0.359, 0.2772]], "relaxed_in": "r²SCAN", "starting_structure": "a calculated one from the Materials Project"}, "ground_state": {"method": "r²SCAN", "program": "our DFT code", "energy_above_hull_meV_per_atom": 27, "magnetic_order": "none"}, "notes_on_the_results": {"notes": ["Aligned by the mean electrostatic potential, HSE06's valence-band top lies 0.51 eV below r²SCAN's, and its conduction-band bottom 0.20 eV above r²SCAN's, whose gap is 3.58 eV with the supercell's settings. These values leave out spin–orbit coupling, which narrows the ground state's gap by 0.46 eV. Unless it is said below, a deep level stays put while those edges move, so its depth changes by that edge's shift.", "The level (+1/−1) takes more than one electron at once, but there the charge 0 lies 0.07 eV higher, so near that a negative U isn't shown.", "At a charge of +1, it has 2 Sc at 2.38 to 2.48 Å and 2 Bi at 2.74 to 2.88 Å, where O had 2 Sc at 2.05 to 2.19 Å and 2 Bi at 2.26 to 2.56 Å, and lies 0.3 Å off the site. At a charge of −1, it has 2 Sc at 2.40 to 2.48 Å and 1 Bi at 2.77 Å, where O had 2 Sc at 2.05 to 2.19 Å and 2 Bi at 2.26 to 2.56 Å (of which 1 Bi is now 3.15 Å away), and one Bi atom has moved 0.8 Å away from the defect's site.", "These energies put the crystal 27 meV per atom above its competing phases of other formulas, which is within the functional's error, so it is taken as level with them, which narrows the chemical potentials' range or fixes them.", "At a charge of −1 the defect can capture a hole from the valence-band top, which frees 3.38 eV. The atoms then move, by 4.0 amu^½ Å in mass-weighted distance, and give 0.79 eV to phonons, so the emission peaks at 2.59 eV. Of that relaxation, 0.29 eV is the correction for the cell's size, mostly for the ions' polarisation beyond it. The motion and its forces are only those within the cell. By the forces that set off that motion, the phonons' mean energy is 43 meV, and so the Huang–Rhys factor is 18. That makes the band 0.43 eV wide at half its height in the cold, and 0.53 eV at 300 K. The two states' parabolas cross 2.1 eV up, which is the classical barrier to capture without light. Any error in HSE06's gap passes into these energies. This capture is at the level (0/−1), 3.38 eV above the valence-band top and 0.91 eV below the conduction-band bottom. That isn't among the levels above, since the state at a charge of 0 misses being stable by 0.07 eV where it comes nearest. In that state, with one unpaired electron and 68% of the atoms' spin on one Bi, it has 2 Sc at 2.38 to 2.47 Å and 1 Bi at 2.76 Å, where O had 2 Sc at 2.05 to 2.19 Å and 2 Bi at 2.26 to 2.56 Å (of which 1 Bi is now 3.03 Å away), and one Bi atom has moved 0.7 Å away from the defect's site. Stiff modes rule the phonons' mean energy, so the Huang–Rhys factor is a lower bound. The hole is taken from its band's edge, though by this method it first traps itself in this crystal, by 0.55 eV, which would lower the zero-phonon line by as much. In our tests in GaN, this method's emission peaks were 0.15 to 0.9 eV too low.", "Cl₂ and O₂ are taken as no richer than at 1000 K and 1 bar, and all else is at 0 K. The supercell's shape and volume were held, and the strain around this Cl reaches its images, so the formation energies may be too high or too low.", "Another form of this crystal is 2 meV per atom lower, so this one may be unstable to a distortion that this supercell can't hold.", "The remaining notes are on the crystal's structure and ground state.", "Without spin–orbit coupling, a wide gap in r²SCAN of an oxide of Bi is typically within about 10% of the measured edge of absorption."], "on_the_method": {"known_error": "Twenty donors' levels were 0.15 eV from measured ones on average, but the seven deeper than 0.1 eV were 0.4 off and the worst 1.4; formation energies were 0.5 eV off for Schottky and Frenkel pairs, nearly all in halides, and a like calculation of neutral oxygen vacancies was 0.8 eV off."}}, "run_times": {"this_property": ["Our DFT code, r²SCAN single point (10 atoms, 4×4×4 k-mesh): 10 s on 4 vCPUs (Intel Xeon).", "Our DFT code, HSE06 single point with band energies (10 atoms, 50 k-points, bands at 4 k-points): 23 s on 16 vCPUs (AMD EPYC).", "Our DFT code, r²SCAN single point with band energies (10 atoms, 5×5×5 k-mesh, bands at 4 k-points): 6 s on 4 vCPUs (AMD EPYC 9R45).", "Our DFT code, r²SCAN DFPT Γ-point phonons, permittivity and Born charges with their ground state (10 atoms, 4×4×4 k-mesh, further k-points of its own for the field's response): 18 s on 16 vCPUs (AMD EPYC).", "pydefect, finite-size charge corrections, 18 runs: 2 to 3 s each on 4 vCPUs, summing to 38 s.", "Its runs, timed or not, include those on the perfect crystal, and any on an element, but not those behind its hull of competing phases."]}}